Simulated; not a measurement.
{"material": "amorphous In₂O₃ on monolayer WSe₂", "family": "amorphous insulators on monolayer channels", "design": {"channel": "WSe2", "host": "In", "guest": null, "share": 0.2, "nitrogen": 0}, "what": "one periodic stack of amorphous In₂O₃ and monolayer WSe₂, with two interfaces", "formula": "In56W12H8O88Se24", "method": "A stack is periodic, with one perfect trigonal prismatic sheet of 12 formula units between the two faces of a film of the insulator. The film was melted and quenched alone by the learned potential PET-MAD, with every mass set to 25 u, and four hydrogens on each face, which extra anions balance (two H₂O in an oxide). Restraints kept it within 21 Å, the anions apart, and each hydrogen on an anion near its face. That potential, with D3's dispersion, laid the sheet on the film and set the stack's height. Then r²SCAN+rVV10 relaxed its atoms for up to about eight steps at Γ, and r²SCAN at one other k-point lined up the sheet and the film's middle by the potentials at their atoms. The insulator's edges are medians over 6 cells of the glass alone, which PET-MAD quenched and r²SCAN relaxed. They are from PBE0 with 1/ε∞ of exact exchange, in one snapshot of PET-MAD's zero-point and 300 K vibrations. The sheet is cut from the 2H crystal, as r²SCAN+rVV10 relaxes that. Its edges are the free sheet's in HSE06, each moved as spin–orbit coupling moves r²SCAN's. The code is our DFT code, but for the crystal, the spin–orbit shifts and the glass's ε∞, which are VASP's.", "check_against_measurements": {"summary": "This method failed its check, against 20 barriers for holes by photoemission on MoS₂ and WS₂ of one or more layers. A change of insulator was 1.31 eV off (root mean square), where 0.5 was allowed and predicting no change gives 1.28. The values were 1.0 eV off, and the worst, one each of TiO₂ and ZnO, 2.5 eV. Three changes of channel on silica were 0.95 eV off, against 0.57. Six conduction edges by internal photoemission were from 0.4 eV too low to 1.4 eV too high. These figures are from before hydrogen was tethered to the anions in the melt. The channel's gap, which the barrier for electrons subtracts, is unchecked, as are the density, the permittivity and the bonds.", "properties": {}}, "caveats": ["The barriers rest on the dipoles of the film's faces, which the potential and the assumed amount of hydrogen set, and the standard errors leave that out. The potential feels no long-range field, and nothing keeps a film unpolarised. So a stack's barriers are for the film's middle, between faces whose own can differ by 2 eV. An insulator that is grown on a sheet may meet it quite differently, and its screening of the sheet's gap isn't included.", "A stack has a gap if r²SCAN gives it over 0.3 eV at its one k-point. The others are averaged in, and the mean is unsound if they are the majority.", "By our own rule, a cell is partly crystallised if its cations' strongest Bragg peak is over half a perfect crystal's. Glassy ones have 0.15 to 0.4 of it, and some lie between.", "The hybrid's gaps of these glasses can miss those of real films by about 2 eV either way. Silica's is 9.9 eV against a measured 8.9 (Afanas'ev and Stesmans, 2000).", "The quick quench leaves defects in some films, such as molecules of water, or silicon with under four anions."], "this_stack": {"electron_barrier_ev": -1.8, "hole_barrier_ev": 2.39, "r2scan_gap_at_one_k_point_ev": 0.852}, "mean_of_all_stacks": {"electron_barrier_ev": -1.745, "hole_barrier_ev": 2.335, "percent_with_a_gap": 100.0}, "partly_crystallised": false, "strongest_bragg_peak_of_the_cations": 0.277, "closest_pair_across_without_hydrogen": {"atoms": "Se–O", "angstrom": 2.94}, "hydrogens_on_no_anion": 0, "oxygens_with_two_or_more_hydrogens": 0, "quench_ps": 15.3, "structure_from_learned_potential": {"lattice_angstrom": [[11.424, 0.0, 0.0], [-5.712, 9.894, 0.0], [0.0, 0.0, 26.524]], "sites_fractional": [["W", 0.1167, 0.6261, 0.0681], ["Se", 0.7833, 0.2932, 0.0053], ["Se", 0.7847, 0.2925, 0.1307], ["W", 0.2827, 0.9594, 0.0684], ["Se", 0.9495, 0.6254, 0.0055], ["Se", 0.9501, 0.6276, 0.1308], ["W", 0.1168, 0.1269, 0.0673], ["Se", 0.7827, 0.7927, 0.0047], ["Se", 0.7814, 0.7928, 0.1296], ["W", 0.2832, 0.4598, 0.068], ["Se", 0.9505, 0.1283, 0.0051], ["Se", 0.95, 0.1268, 0.1299], ["W", 0.4504, 0.7929, 0.0679], ["Se", 0.1181, 0.4609, 0.0052], ["Se", 0.1165, 0.4598, 0.1306], ["W", 0.4494, 0.2918, 0.0684], ["Se", 0.1169, 0.9595, 0.005], ["Se", 0.1144, 0.9597, 0.1296], ["W", 0.616, 0.6254, 0.0675], ["Se", 0.2846, 0.2937, 0.0052], ["Se", 0.2822, 0.2928, 0.1306], ["W", 0.7829, 0.9601, 0.0672], ["Se", 0.45, 0.6258, 0.0049], ["Se", 0.45, 0.6257, 0.1303], ["W", 0.617, 0.1266, 0.0681], ["Se", 0.2836, 0.7935, 0.0055], ["Se", 0.2838, 0.7926, 0.1309], ["W", 0.7835, 0.4588, 0.0686], ["Se", 0.4486, 0.1247, 0.0061], ["Se", 0.4504, 0.1264, 0.1311], ["W", 0.949, 0.793, 0.0674], ["Se", 0.6163, 0.4567, 0.0064], ["Se", 0.6162, 0.4597, 0.1309], ["W", 0.9509, 0.2946, 0.0675], ["Se", 0.6161, 0.9604, 0.0048], ["Se", 0.6171, 0.9595, 0.1303], ["O", 0.7036, 0.0903, 0.8426], ["In", 0.1483, 0.8417, 0.4669], ["O", 0.955, 0.6058, 0.2688], ["O", 0.7799, 0.0972, 0.5195], ["O", 0.2381, 0.9904, 0.2361], ["O", 0.2434, 0.5057, 0.2329], ["O", 0.7957, 0.5105, 0.8143], ["O", 0.85, 0.5888, 0.6032], ["O", 0.0145, 0.5023, 0.6817], ["O", 0.7515, 0.7607, 0.8224], ["O", 0.3759, 0.5749, 0.5266], ["O", 0.6289, 0.0475, 0.4344], ["O", 0.7237, 0.1382, 0.3366], ["O", 0.8503, 0.9583, 0.4236], ["In", 0.5352, 0.7154, 0.5867], ["In", 0.0017, 0.1952, 0.7294], ["O", 0.5739, 0.2153, 0.7989], ["O", 0.9546, 0.6983, 0.7258], ["In", 0.4299, 0.8452, 0.276], ["O", 0.3656, 0.9489, 0.8285], ["In", 0.4191, 0.8859, 0.6716], ["O", 0.9115, 0.0005, 0.8917], ["In", 0.5304, 0.6909, 0.7227], ["In", 0.551, 0.6219, 0.8418], ["In", 0.7243, 0.1678, 0.2577], ["O", 0.4033, 0.5743, 0.7824], ["In", 0.3972, 0.7474, 0.4757], ["O", 0.6817, 0.7213, 0.5262], ["O", 0.6408, 0.5948, 0.2545], ["O", 0.4555, 0.828, 0.7399], ["O", 0.5097, 0.5119, 0.5929], ["O", 0.7495, 0.7778, 0.6242], ["O", 0.0305, 0.8947, 0.8188], ["O", 0.3662, 0.0634, 0.3316], ["In", 0.0744, 0.0977, 0.8385], ["In", 0.8826, 0.7965, 0.5596], ["In", 0.1031, 0.0433, 0.6442], ["In", 0.5359, 0.5258, 0.5001], ["In", 0.7258, 0.8079, 0.2579], ["O", 0.4126, 0.6524, 0.6566], ["In", 0.7256, 0.9034, 0.4901], ["O", 0.1775, 0.2332, 0.3922], ["O", 0.2735, 0.99, 0.5181], ["In", 0.7008, 0.9679, 0.3759], ["O", 0.6037, 0.9256, 0.6323], ["O", 0.6381, 0.3445, 0.6307], ["In", 0.2309, 0.0918, 0.3725], ["In", 0.0332, 0.1293, 0.4536], ["In", 0.4642, 0.1907, 0.27], ["O", 0.2786, 0.2008, 0.6175], ["O", 0.7232, 0.8571, 0.7339], ["In", 0.4277, 0.1766, 0.5005], ["In", 0.9548, 0.1853, 0.5641], ["O", 0.7852, 0.3788, 0.4084], ["In", 0.0838, 0.8194, 0.2746], ["O", 0.9583, 0.3522, 0.781], ["O", 0.1529, 0.6178, 0.8089], ["O", 0.064, 0.9283, 0.3323], ["O", 0.1482, 0.4166, 0.5942], ["O", 0.6442, 0.5789, 0.9059], ["O", 0.4436, 0.1823, 0.4221], ["In", 0.1389, 0.4943, 0.5143], ["O", 0.9178, 0.0831, 0.7937], ["O", 0.2248, 0.7385, 0.6397], ["O", 0.479, 0.473, 0.4219], ["In", 0.9181, 0.8313, 0.3872], ["O", 0.1126, 0.4792, 0.3485], ["In", 0.8206, 0.3241, 0.6643], ["In", 0.4753, 0.0258, 0.387], ["In", 0.0874, 0.4272, 0.843], ["O", 0.3841, 0.3227, 0.514], ["In", 0.3586, 0.7635, 0.8084], ["O", 0.0042, 0.0016, 0.7117], ["O", 0.8138, 0.2558, 0.594], ["O", 0.1882, 0.3587, 0.7137], ["O", 0.766, 0.3756, 0.7292], ["In", 0.6252, 0.421, 0.7586], ["O", 0.9772, 0.4366, 0.9019], ["O", 0.9222, 0.8428, 0.2356], ["O", 0.7594, 0.6306, 0.3996], ["O", 0.6823, 0.462, 0.4933], ["In", 0.3697, 0.0897, 0.7716], ["In", 0.9035, 0.3187, 0.3579], ["O", 0.4953, 0.8734, 0.3489], ["O", 0.9227, 0.4339, 0.5049], ["O", 0.6386, 0.5811, 0.7146], ["O", 0.108, 0.2861, 0.5108], ["O", 0.6564, 0.3035, 0.2313], ["In", 0.2027, 0.5178, 0.6633], ["O", 0.5853, 0.2488, 0.9133], ["O", 0.9601, 0.7329, 0.5023], ["In", 0.5982, 0.382, 0.3993], ["In", 0.0943, 0.5194, 0.2694], ["O", 0.5103, 0.4262, 0.8223], ["O", 0.5146, 0.0362, 0.2455], ["In", 0.7422, 0.935, 0.8335], ["O", 0.3729, 0.3144, 0.2553], ["In", 0.6161, 0.057, 0.5702], ["In", 0.8845, 0.822, 0.7576], ["O", 0.4117, 0.5625, 0.3366], ["O", 0.0707, 0.8641, 0.6094], ["O", 0.9634, 0.1128, 0.6338], ["In", 0.2991, 0.3695, 0.5727], ["O", 0.3165, 0.8489, 0.4254], ["In", 0.6591, 0.4161, 0.8712], ["In", 0.8716, 0.5647, 0.4537], ["O", 0.524, 0.7886, 0.8538], ["In", 0.3197, 0.3581, 0.7753], ["In", 0.9605, 0.5404, 0.7659], ["O", 0.1818, 0.3188, 0.8412], ["In", 0.7579, 0.4009, 0.5572], ["In", 0.1958, 0.6786, 0.3774], ["In", 0.7825, 0.9578, 0.6663], ["O", 0.4366, 0.288, 0.7241], ["O", 0.5714, 0.7754, 0.4353], ["In", 0.7417, 0.4883, 0.2696], ["O", 0.4354, 0.0241, 0.6076], ["O", 0.246, 0.1554, 0.7972], ["In", 0.2707, 0.4376, 0.3897], ["In", 0.5325, 0.0906, 0.8667], ["O", 0.1015, 0.9834, 0.4327], ["In", 0.4402, 0.1963, 0.6532], ["O", 0.533, 0.8617, 0.5344], ["O", 0.9351, 0.992, 0.5287], ["In", 0.5898, 0.6555, 0.3789], ["O", 0.2141, 0.7126, 0.5195], ["In", 0.2507, 0.8617, 0.5757], ["O", 0.6151, 0.2073, 0.5225], ["In", 0.7773, 0.2336, 0.4649], ["O", 0.0357, 0.6996, 0.4061], ["O", 0.2389, 0.5671, 0.4378], ["O", 0.3521, 0.018, 0.6998], ["In", 0.7523, 0.2097, 0.7775], ["O", 0.2208, 0.7391, 0.2973], ["O", 0.9151, 0.3329, 0.2772], ["O", 0.8048, 0.1535, 0.7062], ["In", 0.67, 0.555, 0.6403], ["O", 0.5237, 0.7508, 0.2427], ["O", 0.596, 0.3616, 0.3228], ["In", 0.019, 0.6846, 0.6542], ["In", 0.426, 0.5331, 0.2591], ["O", 0.9373, 0.2392, 0.423], ["O", 0.7412, 0.8244, 0.3372], ["O", 0.7946, 0.0237, 0.2421], ["H", 0.8879, 0.0758, 0.2523], ["H", 0.2818, 0.9643, 0.2111], ["H", 0.9727, 0.9309, 0.2204], ["H", 0.288, 0.2648, 0.2379], ["H", 0.9766, 0.8334, 0.8453], ["H", 0.0008, 0.5299, 0.9044], ["H", 0.7314, 0.6606, 0.9066], ["H", 0.9107, 0.0605, 0.9172]]}, "structure_after_r2scan": {"lattice_angstrom": [[11.424, 0.0, 0.0], [-5.712, 9.894, 0.0], [0.0, 0.0, 26.524]], "sites_fractional": [["W", 0.0919, 0.5682, 0.0717], ["Se", 0.7595, 0.2359, 0.0079], ["Se", 0.7588, 0.235, 0.134], ["W", 0.2587, 0.9018, 0.0708], ["Se", 0.9248, 0.5681, 0.0085], ["Se", 0.9237, 0.5679, 0.1344], ["W", 0.0925, 0.0685, 0.0706], ["Se", 0.7588, 0.7368, 0.0086], ["Se", 0.7572, 0.7351, 0.1339], ["W", 0.2579, 0.4021, 0.0716], ["Se", 0.9251, 0.0696, 0.0084], ["Se", 0.9267, 0.0691, 0.1337], ["W", 0.4255, 0.7359, 0.0717], ["Se", 0.0926, 0.4026, 0.0084], ["Se", 0.092, 0.402, 0.1349], ["W", 0.4256, 0.2362, 0.0704], ["Se", 0.0915, 0.9011, 0.0077], ["Se", 0.0919, 0.9012, 0.1332], ["W", 0.5915, 0.5686, 0.0708], ["Se", 0.2584, 0.2363, 0.0078], ["Se", 0.2583, 0.2344, 0.1337], ["W", 0.7579, 0.9028, 0.0713], ["Se", 0.4246, 0.5689, 0.0083], ["Se", 0.4255, 0.5683, 0.1343], ["W", 0.5926, 0.069, 0.0708], ["Se", 0.2585, 0.7343, 0.0084], ["Se", 0.2588, 0.736, 0.1348], ["W", 0.7571, 0.4012, 0.0712], ["Se", 0.4254, 0.0685, 0.0077], ["Se", 0.4263, 0.0703, 0.1331], ["W", 0.9248, 0.7352, 0.0712], ["Se", 0.592, 0.4024, 0.0079], ["Se", 0.591, 0.4026, 0.1338], ["W", 0.9261, 0.2366, 0.0713], ["Se", 0.5913, 0.9018, 0.0079], ["Se", 0.5918, 0.9034, 0.1343], ["O", 0.7194, 0.1002, 0.8364], ["In", 0.1532, 0.8589, 0.4687], ["O", 0.9607, 0.6279, 0.27], ["O", 0.7938, 0.103, 0.5214], ["O", 0.2437, 0.0166, 0.2379], ["O", 0.2468, 0.5271, 0.2326], ["O", 0.7994, 0.5076, 0.8183], ["O", 0.8556, 0.6061, 0.6011], ["O", 0.0192, 0.5078, 0.6741], ["O", 0.7617, 0.765, 0.8176], ["O", 0.3819, 0.5911, 0.5283], ["O", 0.6407, 0.0486, 0.4366], ["O", 0.7105, 0.1643, 0.3362], ["O", 0.855, 0.966, 0.4292], ["In", 0.5507, 0.736, 0.5866], ["In", 0.0071, 0.2387, 0.7229], ["O", 0.5752, 0.2261, 0.8054], ["O", 0.9779, 0.7058, 0.7261], ["In", 0.4392, 0.8601, 0.2791], ["O", 0.3774, 0.947, 0.8318], ["In", 0.4395, 0.9132, 0.6726], ["O", 0.9177, 0.0185, 0.8799], ["In", 0.533, 0.6984, 0.7218], ["In", 0.5672, 0.6338, 0.8437], ["In", 0.7225, 0.1849, 0.2555], ["O", 0.4179, 0.587, 0.7842], ["In", 0.3879, 0.7545, 0.4771], ["O", 0.6936, 0.753, 0.5251], ["O", 0.6474, 0.613, 0.2605], ["O", 0.4268, 0.8075, 0.7357], ["O", 0.5324, 0.5285, 0.5874], ["O", 0.7467, 0.7874, 0.6249], ["O", 0.0363, 0.9021, 0.8101], ["O", 0.3742, 0.0745, 0.3327], ["In", 0.0812, 0.1043, 0.8275], ["In", 0.885, 0.8079, 0.5612], ["In", 0.0907, 0.0511, 0.6282], ["In", 0.5398, 0.5536, 0.4952], ["In", 0.7336, 0.8261, 0.2594], ["O", 0.4281, 0.644, 0.653], ["In", 0.7004, 0.9149, 0.4843], ["O", 0.1848, 0.2504, 0.3877], ["O", 0.2948, 0.0029, 0.5167], ["In", 0.7386, 0.0149, 0.3716], ["O", 0.6168, 0.9413, 0.6321], ["O", 0.6446, 0.3605, 0.6298], ["In", 0.2434, 0.1072, 0.3747], ["In", 0.0382, 0.1517, 0.4466], ["In", 0.4643, 0.2042, 0.2706], ["O", 0.2854, 0.2157, 0.6187], ["O", 0.7121, 0.8758, 0.7373], ["In", 0.4346, 0.1982, 0.5007], ["In", 0.9677, 0.2085, 0.5686], ["O", 0.7871, 0.3917, 0.4105], ["In", 0.0911, 0.8414, 0.2758], ["O", 0.9621, 0.3623, 0.7793], ["O", 0.1569, 0.6191, 0.8134], ["O", 0.072, 0.9432, 0.3361], ["O", 0.1573, 0.4244, 0.5905], ["O", 0.6463, 0.5732, 0.907], ["O", 0.4538, 0.1946, 0.4223], ["In", 0.1393, 0.5033, 0.5139], ["O", 0.9362, 0.0937, 0.7782], ["O", 0.2466, 0.7528, 0.6406], ["O", 0.4803, 0.4856, 0.4174], ["In", 0.9244, 0.8437, 0.3904], ["O", 0.1078, 0.4949, 0.3479], ["In", 0.8177, 0.3384, 0.6626], ["In", 0.4892, 0.0389, 0.3872], ["In", 0.0897, 0.4245, 0.8428], ["O", 0.3826, 0.3409, 0.5108], ["In", 0.3639, 0.7585, 0.8094], ["O", 0.9755, 0.9625, 0.6932], ["O", 0.8175, 0.2723, 0.5916], ["O", 0.2022, 0.3934, 0.7136], ["O", 0.7735, 0.3971, 0.729], ["In", 0.6384, 0.4464, 0.7605], ["O", 0.9688, 0.4083, 0.9018], ["O", 0.9298, 0.8665, 0.2371], ["O", 0.7597, 0.6441, 0.3979], ["O", 0.6804, 0.4795, 0.4923], ["In", 0.3749, 0.0855, 0.7799], ["In", 0.8961, 0.3455, 0.3546], ["O", 0.5229, 0.8935, 0.35], ["O", 0.9227, 0.4469, 0.5032], ["O", 0.6808, 0.6223, 0.7171], ["O", 0.0827, 0.2955, 0.5025], ["O", 0.6543, 0.3192, 0.23], ["In", 0.216, 0.5412, 0.6592], ["O", 0.5842, 0.2375, 0.9165], ["O", 0.9565, 0.757, 0.498], ["In", 0.601, 0.3973, 0.3985], ["In", 0.0972, 0.54, 0.2686], ["O", 0.5141, 0.4334, 0.8232], ["O", 0.5138, 0.0479, 0.2461], ["In", 0.7522, 0.9439, 0.8186], ["O", 0.3776, 0.3337, 0.2559], ["In", 0.6263, 0.0755, 0.5711], ["In", 0.8802, 0.8142, 0.7493], ["O", 0.4125, 0.5867, 0.3346], ["O", 0.0888, 0.8669, 0.6065], ["O", 0.9775, 0.1617, 0.6444], ["In", 0.3237, 0.3929, 0.5764], ["O", 0.3209, 0.8617, 0.4244], ["In", 0.6486, 0.4022, 0.8718], ["In", 0.8716, 0.5797, 0.454], ["O", 0.5398, 0.8029, 0.8514], ["In", 0.33, 0.3724, 0.7712], ["In", 0.9684, 0.552, 0.7698], ["O", 0.189, 0.3219, 0.8354], ["In", 0.7575, 0.4168, 0.5559], ["In", 0.1947, 0.6923, 0.3776], ["In", 0.7971, 0.9745, 0.6694], ["O", 0.4608, 0.3441, 0.7178], ["O", 0.552, 0.7519, 0.4413], ["In", 0.7469, 0.5029, 0.2693], ["O", 0.4454, 0.0435, 0.6093], ["O", 0.2519, 0.1622, 0.7841], ["In", 0.2791, 0.4559, 0.3881], ["In", 0.5503, 0.0849, 0.8694], ["O", 0.1126, 0.008, 0.4356], ["In", 0.4471, 0.2178, 0.6566], ["O", 0.5243, 0.8781, 0.5352], ["O", 0.9892, 0.0274, 0.5567], ["In", 0.5936, 0.6778, 0.3756], ["O", 0.2073, 0.7197, 0.5196], ["In", 0.2687, 0.8758, 0.5759], ["O", 0.6233, 0.2213, 0.5204], ["In", 0.7874, 0.2441, 0.4661], ["O", 0.038, 0.7165, 0.4075], ["O", 0.2344, 0.5741, 0.4377], ["O", 0.4161, 0.0639, 0.7074], ["In", 0.7503, 0.2282, 0.7758], ["O", 0.2291, 0.7592, 0.2986], ["O", 0.9114, 0.3558, 0.2748], ["O", 0.7923, 0.168, 0.7055], ["In", 0.6771, 0.5697, 0.6417], ["O", 0.5319, 0.7674, 0.243], ["O", 0.6032, 0.3732, 0.3227], ["In", 0.0315, 0.6955, 0.6526], ["In", 0.4307, 0.5509, 0.2575], ["O", 0.9139, 0.2224, 0.4095], ["O", 0.7568, 0.8517, 0.3392], ["O", 0.7961, 0.0425, 0.248], ["H", 0.8935, 0.0974, 0.2485], ["H", 0.2904, 0.9893, 0.2144], ["H", 0.9807, 0.9551, 0.2221], ["H", 0.2935, 0.2829, 0.2377], ["H", 0.9804, 0.8426, 0.8368], ["H", 0.9805, 0.4971, 0.9074], ["H", 0.7356, 0.6494, 0.9128], ["H", 0.9117, 0.0848, 0.9006]]}, "definitions": "The barrier for holes is the channel's valence edge less the insulator's, and that for electrons is the insulator's conduction edge less the channel's. By our own rule, the glass's valence edge passes over one filled level for every 20 anions, which in oxides usually puts it 0.2 to 0.7 eV under the highest, and with nitrogen can put it further. Its conduction edge passes over up to as many empty levels that are spread over fewer than ten atoms.", "run_times": ["r²SCAN and HSE06 on the channel in our DFT code, 2 runs (3 to 12 atoms): 24 to 45 s each on 16 vCPUs (AMD EPYC, Intel Xeon).", "melt, quench and vibrations of the glass with PET-MAD, 6 runs (115 atoms): 1,498 to 3,510 s each on 4 vCPUs (AMD EPYC, Intel Xeon).", "r²SCAN relaxation of the glass in our DFT code, 6 runs (115 atoms): 99 to 531 s each on 16 vCPUs (AMD EPYC, Intel Xeon).", "levels of the glass in our DFT code, once with HSE06 and twice with dielectric-dependent PBE0, 6 runs (115 atoms): 359 to 813 s each on 16 vCPUs (AMD EPYC, Intel Xeon).", "melt and quench of the film with PET-MAD, 16 runs (152 atoms): 2,346 to 2,869 s each on 4 vCPUs (AMD EPYC).", "relaxation of the sheet on the film with PET-MAD and D3, 16 runs (188 atoms): 472 to 1,259 s each on 4 vCPUs (AMD EPYC).", "r²SCAN+rVV10 relaxation of the stack in our DFT code, 16 runs (188 atoms): 84 to 374 s each on 16 vCPUs (AMD EPYC, Intel Xeon)."]}